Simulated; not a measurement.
{"title": "GaCH₃(g) → GaCH₃*, on GaN(11-20)", "sort": "adsorption of a growth species", "process": "epitaxy on GaN from the vapour, or its doping, pretreatment or contamination", "equation": "GaCH₃(g) → GaCH₃*", "surface": "GaN(11-20): the unreconstructed a-plane. It is clean. In the equation, * marks a group on the surface.", "molecules": ["monomethylgallium"], "series": [{"series": "adsorption of a growth species, as the face changes (reaction: GaCH₃(g) → GaCH₃*; crystal: GaN; cover: none)", "what_changes": "the face", "here": "(11-20)"}, {"series": "adsorption of a growth species, as the reaction changes (crystal: GaN; face: (11-20); cover: none)", "what_changes": "the reaction", "here": "GaCH₃(g) → GaCH₃*"}, {"series": "adsorption of a growth species, as the crystal changes (reaction: GaCH₃(g) → GaCH₃*; face: (11-20); cover: none)", "what_changes": "the crystal", "here": "GaN"}], "method": {"slab": "The slab has 5 atomic layers, and was built at the bulk's r²SCAN+rVV10 lattice constants. Its lowest layer is held, as is the underside's ending of H. The top's reconstruction and cover were chosen, and weren't tested against others. For this record DFT relaxed all but the 32 held atoms of the slab's 96 (Ga₄₀N₄₀H₁₆), in a periodic cell of 11.01 by 10.35 Å at 90° (1.14 nm²) that is 25 Å high.", "dft": "Plane-wave PAW DFT in our DFT code, with a cutoff of 510 eV (around which the plane waves fade out), a 2×2 mesh of k-points shifted from Γ by 0.5 and 0.5 of a step, Gaussian smearing of 0.02 eV and a dipole correction. Each gas is one molecule in a box, at the same cutoff. Structures were converged on r²SCAN+rVV10's own forces, to 0.03 eV/Å unless a doubt says otherwise, by our optimiser, in which a learned potential only chooses the next point. Each energy is then a single point with a search for lower electronic states, magnetic ones included. The values in HSE06-D3(BJ), rev-vdW-DF2, RPBE and ωB97M-V are such single points on r²SCAN+rVV10's structures, and not those methods' own minima or saddles. RPBE has no dispersion term, so can put a state that dispersion binds, as it does a large adsorbed molecule, far too high.", "search": "Where a state's sites or forms were searched, that was done with the potential PET-MAD (PET-MAD-S 1.6, learned from r²SCAN without spin), with D3(BJ) added. DFT relaxed the lowest few, and its lowest is given, passing over any that were seen to have split or swapped atoms. A lower form may exist."}, "known_errors": ["This sort of step hasn't been checked against measurements. Where 17 of our saddles' energies from the gas were set against experiments, mostly for small molecules on silicon and metals, r²SCAN+rVV10 was off by 0.38 eV on average (70% of their mean size), and too low in 16. On the same structures the error was 0.30 eV (55%) in rev-vdW-DF2, 0.28 eV (51%) in RPBE.", "On our structures, mostly of non-metals, VASP's single points repeated 133 of r²SCAN+rVV10's barriers to 0.008 eV on average (1% of their mean size), and 159 reaction energies to 0.012 eV (1%). A finer k-mesh moved such values by under 0.01 eV on average (under 1%), and by 0.17 eV at most.", "Energies are electronic ones, extrapolated to no smearing, with no zero-point, thermal or entropy terms and no spin–orbit coupling. They hold for this slab and coverage, and the slab's size wasn't varied for this case."], "values": [{"quantity": "adsorption energy", "definition": "The energy with the molecule in the lowest place that was found, less that of the surface and the molecule apart, so it's negative where it binds. No path from the gas was calculated.", "eV": {"r²SCAN+rVV10": -2.41, "HSE06-D3(BJ)": -2.38, "rev-vdW-DF2": -2.04, "RPBE": -1.32, "ωB97M-V": -2.19}, "agreement": "The slab's 4 methods with dispersion agree on the sign, and span 0.37 eV, or 15% of r²SCAN+rVV10's value. RPBE, without dispersion, has the same sign as r²SCAN+rVV10."}], "states": {"about": "All of these are r²SCAN+rVV10's, unless a key names another method. An atom's number is its place in the cell, and a bonded neighbour is any atom within about 1.3 times the sum of the covalent radii, which at a saddle can be a mere contact. A slab's gap and edges are those of the whole thin slab at its k-points, surface states and underside included, so they aren't the material's own. Those points omit Γ, so they can overstate even the slab's gap, and serve only to compare states. Where a molecule has no bound empty level, its LUMO is a state of its box. The dipole is the whole cell's, and is positive where its positive end is on top.", "each": [{"state": "the surface", "formula": "Ga₄₀N₄₀H₁₆", "forms_relaxed_by_dft": 1, "gap_eV": {"r²SCAN+rVV10": 3.13, "HSE06-D3(BJ)": 3.98}, "band_edges_from_the_vacuum_eV": {"r²SCAN+rVV10": {"highest_filled": -6.19, "lowest_empty": -3.05}, "HSE06-D3(BJ)": {"highest_filled": -6.61, "lowest_empty": -2.63}}, "dipole_e_Å": 0.05}, {"state": "GaCH₃ in the gas", "formula": "GaCH₃", "bonded_neighbours_Å": {"Ga1": "C2 2.02", "C2": "H5 1.10, H3 1.10, H4 1.10, Ga1 2.02"}, "bader_charges_e": {"Ga1": 0.51, "C2": -0.47}, "homo_lumo_gap_eV": {"r²SCAN+rVV10": 3.1, "HSE06-D3(BJ)": 3.63}}, {"state": "GaCH₃ on the surface", "formula": "Ga₄₁CH₁₉N₄₀", "forms_relaxed_by_dft": 4, "bonded_neighbours_Å": {"Ga97": "C98 1.98, N7 2.09, Ga13 2.46", "C98": "H101 1.09, H100 1.10, H99 1.10, Ga97 1.98"}, "bader_charges_e": {"Ga97": 0.79, "C98": -0.46}, "gap_eV": {"r²SCAN+rVV10": 2.53, "HSE06-D3(BJ)": 3.26}, "band_edges_from_the_vacuum_eV": {"r²SCAN+rVV10": {"highest_filled": -5.23, "lowest_empty": -2.69}, "HSE06-D3(BJ)": {"highest_filled": -5.54, "lowest_empty": -2.28}}, "dipole_e_Å": 0.28, "positions_Å": "N7 4.54 4.59 13.69; Ga13 4.61 7.81 13.78; Ga97 3.54 5.92 14.95; C98 2.27 4.76 15.93; H99 1.87 3.93 15.33; H100 2.85 4.28 16.72; H101 1.46 5.32 16.39"}]}, "run_times": ["relaxations with the learned potential PET-MAD and D3(BJ) (101 atoms): 109 s on 8 vCPUs (Intel Xeon).", "r²SCAN+rVV10 relaxation in our DFT code, with the learned potential PET-MAD choosing the steps, 5 runs (96 to 101 atoms): 57 to 377 s each on 16 vCPUs (AMD EPYC, Intel Xeon).", "r²SCAN+rVV10 single point in our DFT code, with a search for lower electronic states, 5 runs (96 to 101 atoms): 72 to 564 s each on 16 vCPUs (AMD EPYC, Intel Xeon).", "rev-vdW-DF2 single point in our DFT code, with a search for lower electronic states, 2 runs (96 to 101 atoms): 50 to 62 s each on 16 vCPUs (AMD EPYC).", "RPBE single point in our DFT code, with a search for lower electronic states, 2 runs (96 to 101 atoms): 56 to 256 s each on 16 vCPUs (AMD EPYC, Intel Xeon).", "HSE06-D3(BJ) single point in our DFT code, with a search for lower electronic states, 2 runs (96 to 101 atoms): 540 to 588 s each on 16 vCPUs (AMD EPYC).", "ωB97M-V single point in our DFT code, with a search for lower electronic states, 2 runs (96 to 101 atoms): 1,437 to 1,490 s each on 16 vCPUs (AMD EPYC).", "r²SCAN+rVV10 relaxation of a molecule in our DFT code, with the learned potential PET-MAD choosing the steps (5 atoms): 16 s on 8 vCPUs (AMD EPYC).", "r²SCAN+rVV10 single point of a molecule in our DFT code, with a search for lower electronic states (5 atoms): 24 s on 8 vCPUs (AMD EPYC).", "rev-vdW-DF2 single point of a molecule in our DFT code, with a search for lower electronic states (5 atoms): 12 s on 8 vCPUs (AMD EPYC).", "RPBE single point of a molecule in our DFT code, with a search for lower electronic states (5 atoms): 10 s on 8 vCPUs (AMD EPYC).", "HSE06-D3(BJ) single point of a molecule in our DFT code, with a search for lower electronic states (5 atoms): 21 s on 8 vCPUs (AMD EPYC).", "ωB97M-V single point of a molecule in our DFT code, with a search for lower electronic states (5 atoms): 65 s on 8 vCPUs (AMD EPYC)."]}